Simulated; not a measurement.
{"material": "amorphous SiO₂/largely crystalline HfO₂ with an oxide layer of 50% Pm and 50% Sm, at 10.9×10¹⁴ cations/cm²", "family": "thinner and thicker dipole layers between amorphous silica and largely crystalline hafnia", "design": {"dopant": "Pm", "codopant": "Sm", "share": 50, "cations": 12}, "added_cations_1e14_per_cm2": {"Pm": 5.44, "Sm": 5.44}, "method": "Learned potentials made this structure. NEP89 quenched the two films, and PET-MAD relaxed them, and then, with every mass set to 25 u, melted the middle of the stack at 5000 K, held it at 3200 K for 4.5 ps, cooled it to 1400 K in 9 ps and then to 100 K, and relaxed it. r²SCAN in our DFT code at 500 eV (PAW, Γ point, dipole correction) then relaxed it for up to 12 steps, towards 0.12 eV/Å. Atoms tagged 0 stayed where the potentials put them, and those tagged 2 moved as one body. The undoped stacks' and crystalline oxides' values were calculated beforehand in our DFT code, with the same PAW files. A threshold shift is the vacuum step of a blank, which is the same stack with a layer of HfO₂, less this stack's. The learned potential is poor for open 4f shells, so it melted La in place of Pm, and only the DFT relaxation tells the two apart. There Pm is trivalent, with its 4f electrons held in the core, so their levels are left out of the gap. The learned potential is poor for open 4f shells, so it melted Y in place of Sm, and only the DFT relaxation tells the two apart. There Sm is trivalent, with its 4f electrons held in the core, so their levels are left out of the gap. The blank's layer has as many cations as this one. What HSE06 adds to the blank is taken from a blank with eight. No cell was tested for whether bonds still join the silica to the hafnia.", "check_against_measurements": "At this dose the method failed its check. With La, Al and Y, mean shifts from the blank were 0.37 V off, where predicting no shift gives 0.29, though the three came out in the measured order. From the stack with no layer, which wasn't the check's zero, they were 0.20 V off. The measured values were interpolated or scaled from other doses, and the other elements and quantities are unchecked at this one. No measured shift was compared for Pm. No measured shift was compared for Sm.", "limits": "There is no silicon channel, gate metal or fixed charge, and the layer was put at the interface by hand. The potentials have no explicit long-range electrostatics. PET-MAD's energies favour large dipoles more than r²SCAN's do, so it probably exaggerates differences between layers. The slab's free faces can set its gap. The melt's height is fixed by an assumed volume for each oxide, which the added thickness mostly repeats.", "note": "This is one small glass. Its step scatters from glass to glass by 0.6 to 1.2 V, depending on the layer, so only the mean of many is a prediction. A state's shares are as our DFT code divides it among the atoms, and another division would give other shares.", "caution": "Some of these results are doubtful; see the notes after them.", "zero_of_the_shifts": "The blank only adds HfO₂ to HfO₂, which should shift nothing, yet its vacuum step lies 0.41 ± 0.05 V from that of the stack with no layer, for an unknown cause. So the zero of these shifts is unsure by about that much, and those from the blank were mostly more negative than the measured ones.", "threshold_shift_of_all_cells_V": {"mean": -0.766, "standard_error": 0.071, "cells": 128, "mean_from_the_stack_with_no_layer": -0.356}, "r2SCAN": {"vacuum_step_hafnia_less_silica_eV": -1.307, "slab_gap_eV": 4.073, "highest_filled_state_shares": {"O": 0.94, "Si": 0.0, "Hf": 0.01, "Pm": 0.04, "Sm": 0.01}, "lowest_empty_state_shares": {"O": 0.39, "Si": 0.0, "Hf": 0.61, "Pm": 0.0, "Sm": 0.0}, "threshold_shift_V": -0.532, "largest_force_left_eV_per_angstrom": 0.081, "dopants": {"Pm": {"effective_coordination_number": 5.27, "oxygen_bond_angstrom": 2.366, "share_of_its_oxygens_on_Si": 0.5, "share_of_its_oxygens_on_Hf": 0.39}, "Sm": {"effective_coordination_number": 5.79, "oxygen_bond_angstrom": 2.35, "share_of_its_oxygens_on_Si": 0.71, "share_of_its_oxygens_on_Hf": 0.11}}, "Si_O_Si_bridges": 38, "oxygens_on_one_Si": 20, "O_O_bonds": 0}, "structure_from_the_learned_potentials": {"cell_angstrom": [10.5, 10.5, 31.0], "elements": "O O O O O Si Si O O O O O O O Si O O Si O O O Si Si Si Si O O Si O O O Si O Si O O O O O O O Si O O O Si O Si O O Si Si O O Si O Si O O Si Si O O O Si O Si O O Si O Si O O O O Hf Hf O Hf Hf O O O O O O O O Hf O O Hf Hf O Hf O Hf Hf O O O Hf O Hf Hf O Hf O Hf O O O O Hf O Hf Hf O Hf O Hf O Hf O O O O O O O O O O O O O O O Hf Hf Hf O O Pm O O Sm O Pm O Pm O Sm Pm Sm O Pm O O Sm O Sm O O O O O Sm O O O Pm O", "tags": "000100001100000111100001011101001111100100100110101111101101001110011110211212212211111222212122211111211222112122121222111211122212112221212112111111111111111111111111111111", "positions_angstrom": [[8.595, 2.858, 5.438], [7.49, 2.323, 7.748], [4.572, 2.184, 8.033], [2.318, 4.737, 12.505], [8.938, 7.068, 8.689], [7.246, 3.088, 6.339], [4.482, 1.883, 6.443], [7.182, 4.684, 6.622], [10.404, 2.759, 13.979], [4.989, 0.347, 9.724], [0.291, 10.341, 8.102], [3.583, 8.041, 5.986], [9.866, 8.601, 6.396], [5.073, 6.066, 6.55], [10.054, 2.414, 6.04], [9.034, 1.444, 15.93], [0.864, 1.948, 11.145], [4.859, 1.992, 9.608], [3.634, 2.287, 10.694], [5.875, 2.416, 5.759], [7.478, 7.368, 6.588], [3.532, 6.531, 6.59], [8.811, 2.454, 8.67], [3.709, 7.97, 11.995], [6.568, 6.095, 7.125], [8.688, 3.686, 9.644], [2.503, 10.463, 10.434], [2.317, 1.355, 11.26], [2.935, 6.519, 8.111], [3.587, 4.925, 9.979], [10.207, 0.818, 5.702], [3.209, 9.513, 6.574], [9.089, 6.487, 14.837], [1.225, 4.278, 17.16], [7.518, 10.259, 12.249], [2.646, 1.107, 12.857], [8.869, 1.15, 9.577], [2.65, 5.409, 5.776], [6.499, 6.269, 8.746], [6.04, 3.007, 10.301], [4.184, 0.282, 6.198], [2.167, 3.931, 6.317], [1.157, 5.658, 10.152], [8.343, 9.506, 8.215], [10.048, 2.59, 7.65], [7.708, 6.669, 9.776], [7.984, 2.93, 12.09], [9.527, 10.202, 9.112], [9.275, 8.292, 12.867], [0.786, 3.398, 5.614], [1.438, 5.915, 11.768], [5.926, 6.624, 13.556], [9.898, 9.714, 10.573], [4.19, 8.469, 10.516], [10.086, 7.252, 13.829], [2.064, 4.099, 7.952], [3.721, 9.751, 9.644], [3.824, 9.15, 13.092], [1.741, 9.798, 5.978], [10.312, 1.43, 14.954], [8.673, 8.107, 7.42], [3.147, 9.31, 8.176], [0.107, 6.077, 12.72], [2.21, 7.364, 11.901], [7.836, 8.668, 12.212], [3.262, 2.797, 5.913], [2.335, 5.307, 9.022], [4.626, 6.688, 12.474], [7.571, 7.94, 10.759], [7.548, 3.752, 10.788], [3.153, 9.654, 16.043], [0.245, 10.005, 6.512], [3.825, 2.71, 25.495], [4.678, 2.718, 21.742], [4.839, 4.598, 19.794], [1.384, 2.709, 25.556], [8.712, 0.974, 21.357], [2.533, 4.458, 25.13], [9.033, 7.958, 23.541], [0.91, 9.608, 20.171], [10.445, 6.208, 24.031], [9.074, 9.713, 25.492], [4.981, 6.253, 21.85], [10.001, 4.502, 19.817], [10.151, 0.879, 19.924], [4.959, 9.689, 21.86], [7.647, 9.765, 21.472], [9.073, 2.713, 25.494], [6.632, 2.71, 25.549], [2.532, 0.958, 25.129], [6.313, 0.961, 23.731], [3.872, 7.119, 17.121], [7.779, 4.46, 25.123], [3.72, 4.614, 21.455], [1.384, 9.707, 25.554], [10.446, 2.71, 24.026], [9.036, 0.967, 23.538], [0.696, 2.686, 20.045], [3.71, 0.811, 21.438], [1.383, 1.31, 15.538], [2.469, 6.275, 21.714], [1.462, 9.944, 18.251], [2.532, 7.957, 25.132], [6.249, 9.742, 17.847], [1.016, 6.102, 20.294], [5.195, 6.211, 24.021], [6.309, 4.461, 23.732], [7.78, 7.959, 25.124], [7.554, 2.684, 21.552], [6.097, 2.723, 19.892], [3.785, 0.961, 23.544], [2.42, 9.677, 21.528], [6.633, 6.211, 25.547], [3.826, 9.713, 25.501], [8.796, 7.965, 21.384], [3.784, 7.964, 23.544], [3.594, 7.97, 21.371], [7.782, 0.961, 25.121], [1.061, 0.959, 23.74], [10.448, 9.708, 24.025], [10.339, 4.431, 16.365], [8.688, 4.43, 21.406], [7.432, 1.085, 19.539], [5.195, 2.71, 24.022], [0.834, 7.957, 14.624], [10.192, 6.168, 21.876], [10.155, 2.729, 21.85], [1.059, 4.461, 23.744], [1.386, 6.208, 25.562], [3.828, 6.211, 25.498], [10.154, 9.667, 21.878], [6.634, 9.711, 25.549], [6.453, 6.233, 17.992], [1.991, 4.153, 20.583], [9.03, 4.466, 23.539], [3.782, 4.464, 23.542], [9.074, 6.21, 25.503], [7.398, 4.418, 19.71], [1.061, 7.955, 23.743], [6.268, 9.666, 19.889], [5.194, 9.711, 24.026], [6.227, 6.305, 20.016], [4.88, 0.835, 19.837], [6.311, 7.961, 23.732], [8.563, 4.303, 14.274], [10.323, 0.209, 13.854], [7.66, 6.193, 21.556], [7.093, 1.144, 17.025], [7.508, 7.953, 19.78], [8.611, 5.377, 17.692], [5.492, 6.788, 15.088], [5.341, 0.79, 13.252], [2.241, 1.39, 20.178], [5.163, 8.679, 16.248], [5.087, 4.982, 16.739], [1.914, 9.855, 14.182], [7.517, 5.392, 10.842], [2.768, 1.058, 17.558], [4.373, 2.965, 13.563], [4.956, 8.003, 19.887], [2.219, 3.137, 14.085], [6.74, 7.98, 13.221], [9.505, 0.97, 11.898], [2.173, 7.813, 19.785], [6.416, 5.131, 13.247], [10.219, 7.881, 19.902], [1.204, 2.899, 18.075], [2.53, 4.1, 16.17], [4.469, 4.422, 11.837], [7.366, 4.261, 16.215], [1.311, 5.602, 18.176], [5.727, 2.633, 17.91], [1.875, 7.803, 17.185], [5.875, 0.336, 15.305]]}, "structure_after_r2SCAN": {"cell_angstrom": [10.5, 10.5, 31.0], "elements": "O O O O O Si Si O O O O O O O Si O O Si O O O Si Si Si Si O O Si O O O Si O Si O O O O O O O Si O O O Si O Si O O Si Si O O Si O Si O O Si Si O O O Si O Si O O Si O Si O O O O Hf Hf O Hf Hf O O O O O O O O Hf O O Hf Hf O Hf O Hf Hf O O O Hf O Hf Hf O Hf O Hf O O O O Hf O Hf Hf O Hf O Hf O Hf O O O O O O O O O O O O O O O Hf Hf Hf O O Pm O O Sm O Pm O Pm O Sm Pm Sm O Pm O O Sm O Sm O O O O O Sm O O O Pm O", "tags": "000100001100000111100001011101001111100100100110101111101101001110011110211212212211111222212122211111211222112122121222111211122212112221212112111111111111111111111111111111", "positions_angstrom": [[8.595, 2.858, 5.438], [7.49, 2.323, 7.748], [4.572, 2.184, 8.033], [2.249, 4.783, 12.427], [8.938, 7.068, 8.689], [7.246, 3.088, 6.339], [4.482, 1.883, 6.443], [7.182, 4.684, 6.622], [10.082, 2.536, 13.757], [4.976, 0.322, 9.729], [0.291, 10.341, 8.102], [3.583, 8.041, 5.986], [9.866, 8.601, 6.396], [5.073, 6.066, 6.55], [10.054, 2.414, 6.04], [8.767, 1.386, 15.768], [0.884, 2.048, 11.193], [4.858, 1.967, 9.589], [3.626, 2.227, 10.671], [5.875, 2.416, 5.759], [7.478, 7.368, 6.588], [3.532, 6.531, 6.59], [8.811, 2.454, 8.67], [3.692, 7.907, 11.978], [6.568, 6.095, 7.125], [8.704, 3.669, 9.659], [2.415, 10.474, 10.292], [2.275, 1.313, 11.179], [2.935, 6.519, 8.111], [3.586, 4.868, 9.911], [10.207, 0.818, 5.702], [3.209, 9.513, 6.574], [8.718, 6.228, 14.604], [0.778, 4.239, 16.804], [7.323, 10.203, 12.234], [2.604, 0.896, 12.731], [8.848, 1.138, 9.547], [2.65, 5.409, 5.776], [6.499, 6.269, 8.746], [6.036, 2.993, 10.231], [4.184, 0.282, 6.198], [2.167, 3.931, 6.317], [1.161, 5.738, 10.113], [8.343, 9.506, 8.215], [10.048, 2.59, 7.65], [7.7, 6.69, 9.763], [7.878, 2.92, 12.048], [9.527, 10.202, 9.112], [9.119, 8.207, 12.83], [0.786, 3.398, 5.614], [1.36, 5.956, 11.738], [5.881, 6.466, 13.418], [9.903, 9.708, 10.565], [4.122, 8.485, 10.524], [9.811, 7.056, 13.759], [2.064, 4.099, 7.952], [3.691, 9.751, 9.624], [3.867, 9.008, 13.148], [1.741, 9.798, 5.978], [10.069, 1.288, 14.855], [8.673, 8.107, 7.42], [3.147, 9.31, 8.176], [-0.02, 6.032, 12.606], [2.136, 7.414, 11.983], [7.68, 8.625, 12.216], [3.262, 2.797, 5.913], [2.335, 5.307, 9.022], [4.628, 6.612, 12.291], [7.455, 7.951, 10.732], [7.516, 3.779, 10.751], [2.803, 9.539, 15.937], [0.245, 10.005, 6.512], [3.129, 2.645, 25.015], [3.983, 2.645, 21.215], [4.141, 4.606, 19.292], [0.687, 2.644, 25.076], [8.016, 0.947, 20.904], [1.836, 4.394, 24.65], [8.337, 7.893, 23.061], [0.237, 9.567, 19.699], [9.748, 6.143, 23.551], [8.377, 9.649, 25.012], [4.304, 6.197, 21.383], [9.314, 4.416, 19.298], [9.421, 0.837, 19.42], [4.28, 9.623, 21.406], [6.98, 9.73, 21.037], [8.377, 2.648, 25.014], [5.935, 2.646, 25.069], [1.835, 0.893, 24.649], [5.616, 0.896, 23.25], [3.438, 6.871, 16.716], [7.082, 4.395, 24.643], [3.028, 4.567, 20.974], [0.687, 9.642, 25.074], [9.75, 2.645, 23.545], [8.339, 0.902, 23.058], [0.023, 2.606, 19.552], [3.008, 0.707, 20.977], [1.146, 1.262, 15.378], [1.797, 6.214, 21.258], [0.89, 9.867, 17.856], [1.836, 7.892, 24.651], [5.828, 9.693, 17.494], [0.344, 6.042, 19.852], [4.498, 6.146, 23.541], [5.612, 4.396, 23.252], [7.083, 7.895, 24.643], [6.848, 2.653, 21.184], [5.36, 2.708, 19.47], [3.089, 0.896, 23.064], [1.742, 9.582, 21.074], [5.936, 6.146, 25.067], [3.129, 9.648, 25.021], [8.134, 7.913, 20.918], [3.087, 7.9, 23.064], [2.938, 7.898, 20.898], [7.086, 0.896, 24.641], [0.364, 0.895, 23.26], [9.751, 9.643, 23.545], [9.865, 4.243, 16.043], [8.006, 4.342, 20.941], [6.676, 1.103, 19.186], [4.498, 2.645, 23.542], [0.501, 7.711, 14.681], [9.503, 6.085, 21.406], [9.469, 2.67, 21.369], [0.362, 4.396, 23.264], [0.689, 6.143, 25.082], [3.132, 6.146, 25.018], [9.472, 9.625, 21.409], [5.937, 9.646, 25.069], [6.008, 6.172, 17.566], [1.273, 4.072, 20.208], [8.334, 4.402, 23.059], [3.085, 4.4, 23.061], [8.377, 6.145, 25.023], [6.718, 4.272, 19.234], [0.364, 7.89, 23.262], [5.615, 9.622, 19.458], [4.498, 9.646, 23.546], [5.583, 6.277, 19.527], [4.065, 0.653, 19.29], [5.614, 7.897, 23.252], [8.298, 4.019, 14.202], [10.09, 0.01, 13.833], [6.991, 6.103, 21.054], [6.641, 1.256, 16.675], [6.834, 7.922, 19.38], [8.038, 5.143, 17.351], [5.258, 6.433, 14.874], [5.088, 0.66, 13.029], [1.501, 1.273, 19.788], [4.844, 8.49, 15.892], [4.523, 4.837, 16.444], [1.68, 9.617, 14.014], [7.566, 5.407, 10.797], [2.383, 0.943, 17.382], [4.213, 2.834, 13.53], [4.29, 7.95, 19.397], [1.96, 3.017, 13.848], [6.624, 7.89, 13.243], [9.371, 1.01, 11.905], [1.516, 7.732, 19.349], [6.423, 5.01, 13.043], [9.556, 7.815, 19.446], [0.86, 2.866, 17.714], [2.121, 4.172, 15.863], [4.445, 4.311, 11.812], [6.932, 3.78, 16.035], [0.736, 5.589, 17.775], [4.837, 2.564, 17.535], [1.502, 7.735, 16.95], [5.547, 0.254, 15.023]]}, "notes_on_the_results": {"known_limit": "Where our DFT code holds a lanthanide's 4f shell in the core, it uses pslibrary's PAW files with an added f projector. That projector was set by agreement with VASP, so a repeat in VASP isn't wholly independent. "}, "run_times": ["melt and quench of 2 cells with the learned potential PET-MAD, 64 runs (174 atoms): 3,325 to 5,804 s each on 4 vCPUs (AMD EPYC, Intel Xeon).", "r²SCAN relaxation in our DFT code, 128 runs (174 atoms): 193 to 1,130 s each on 16 vCPUs (AMD EPYC, Intel Xeon).", "HSE06 single point in our DFT code, 4 runs (174 atoms): 570 to 1,102 s each on 16 vCPUs (AMD EPYC, Intel Xeon)."]}